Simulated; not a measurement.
{"series": "Responses to fields and strains: Fluorite oxides with 2 Al on cation sites and 1 anion vacancy, in a cell of 32 formula units, as a (111) film at +2% strain", "what_changes": "the host", "about": "These values are gathered from the members' own records, and the series may have further members that aren't given here. A pair of members is compared in the methods that have both. The methods disagree on it if two put it in opposite orders, each by more than any stated margin, and it's otherwise too close to tell if one is within that margin. Signs are counted likewise. A percentage is null where the mean size is within the margin. Agreement between methods doesn't show that they're right.", "quantities": [{"quantity": "the polar phase's static permittivity normal to the film", "methods_and_checks": ["DFT, for one domain at 0 K, from structures that the learned potential PET-MAD proposed. Each functional has its own relaxations. Against measurements, the static permittivity of stress-free cells in r²SCAN+rVV10 had errors of −31 to +145% (8 values) in HfO2 and its alloys and −11 to +27% (6 values) in ZrO2 and its alloys."], "members": [{"member": "Hf0.5Zr0.5O2", "r²SCAN+rVV10": 26.7, "r²SCAN": 27.4}, {"member": "HfO2", "r²SCAN+rVV10": 24.2}, {"member": "ZrO2", "note": "In r²SCAN+rVV10 the polar cell lies 25% of the way from the pure phase to the tetragonal phase, so its piezoelectric constants can be far from an undistorted one's.", "r²SCAN+rVV10": 30.6, "r²SCAN": 28.9, "PBEsol": 32.7, "LDA": 31.5}], "agreement": {"margin": 0.3, "all methods": {"on_each_member's_sign": {"agree": 2, "disagree": 0}, "on_each_pair's_order": {"agree": 1, "disagree": 0}}, "r²SCAN against r²SCAN+rVV10": {"on_each_member's_sign": {"agree": 2, "disagree": 0}, "on_each_pair's_order": {"agree": 1, "disagree": 0}, "mean_difference": -0.5, "mean_absolute_difference_as_percent_of_the_mean_size": 4.2, "mean_absolute_difference_in_changes_between_members_as_percent_of_their_mean_size": 61.5}}}, {"quantity": "the polar phase's e33, in C/m²", "methods_and_checks": ["DFT, for one domain at 0 K, from structures that the learned potential PET-MAD proposed. Each functional has its own relaxations. Signs are for an axis along the polarisation, as counted from the fluorite structure. This quantity wasn't checked against measurements in HfO2 or ZrO2."], "members": [{"member": "Hf0.5Zr0.5O2", "r²SCAN+rVV10": -1.22, "r²SCAN": -1.23}, {"member": "HfO2", "r²SCAN+rVV10": -1.35}, {"member": "ZrO2", "note": "In r²SCAN+rVV10 the polar cell lies 25% of the way from the pure phase to the tetragonal phase, so its piezoelectric constants can be far from an undistorted one's.", "r²SCAN+rVV10": -1.4, "r²SCAN": -1.18, "PBEsol": -1.92, "LDA": -1.42}], "agreement": {"margin": 0.015, "all methods": {"on_each_member's_sign": {"agree": 2, "disagree": 0}, "on_each_pair's_order": {"agree": 0, "disagree": 1}}, "r²SCAN against r²SCAN+rVV10": {"on_each_member's_sign": {"agree": 2, "disagree": 0}, "on_each_pair's_order": {"agree": 0, "disagree": 1}, "mean_difference": 0.105, "mean_absolute_difference_as_percent_of_the_mean_size": 8.8, "mean_absolute_difference_in_changes_between_members_as_percent_of_their_mean_size": 127.8}}}, {"quantity": "the polar phase's d33 with its plane clamped, in pm/V", "methods_and_checks": ["DFT, for one domain at 0 K, from structures that the learned potential PET-MAD proposed. Each functional has its own relaxations. Signs are for an axis along the polarisation, as counted from the fluorite structure. This quantity wasn't checked against measurements in HfO2 or ZrO2."], "members": [{"member": "Hf0.5Zr0.5O2", "r²SCAN+rVV10": 3.0, "r²SCAN": 2.47}, {"member": "HfO2", "r²SCAN+rVV10": 1.45}, {"member": "ZrO2", "note": "In r²SCAN+rVV10 the polar cell lies 25% of the way from the pure phase to the tetragonal phase, so its piezoelectric constants can be far from an undistorted one's.", "r²SCAN+rVV10": 1.6, "r²SCAN": 1.54, "PBEsol": 3.13, "LDA": 2.34}], "agreement": {"margin": 0.05, "all methods": {"on_each_member's_sign": {"agree": 2, "disagree": 0}, "on_each_pair's_order": {"agree": 1, "disagree": 0}}, "r²SCAN against r²SCAN+rVV10": {"on_each_member's_sign": {"agree": 2, "disagree": 0}, "on_each_pair's_order": {"agree": 1, "disagree": 0}, "mean_difference": -0.295, "mean_absolute_difference_as_percent_of_the_mean_size": 12.8, "mean_absolute_difference_in_changes_between_members_as_percent_of_their_mean_size": 33.6}}}, {"quantity": "the tetragonal phase's static permittivity normal to the film, with its fourfold axis at about 55° to the film's normal", "methods_and_checks": ["DFT, for one domain at 0 K, from structures that the learned potential PET-MAD proposed. Each functional has its own relaxations. Against measurements, the static permittivity of stress-free cells in r²SCAN+rVV10 had errors of −31 to +145% (8 values) in HfO2 and its alloys and −11 to +27% (6 values) in ZrO2 and its alloys."], "members": [{"member": "Hf0.5Zr0.5O2", "note": "In every method the tetragonal cell has distorted with the cell's own period, and only 50 to 57% of the Hf and Zr that could have eight bonds keep them. That can halve its permittivity.", "r²SCAN+rVV10": 34.0, "r²SCAN": 35.8, "PBEsol": 37.7, "LDA": 34.0}, {"member": "HfO2", "note": "In every method the tetragonal cell has distorted with the cell's own period, and only 34 to 38% of the Hf and Zr that could have eight bonds keep them. That can halve its permittivity.", "r²SCAN+rVV10": 32.1, "r²SCAN": 28.1, "PBEsol": 27.4, "LDA": 26.9}, {"member": "ZrO2", "note": "In every method the tetragonal cell has distorted with the cell's own period, and only 53 to 69% of the Hf and Zr that could have eight bonds keep them. That can halve its permittivity.", "r²SCAN+rVV10": 31.1, "r²SCAN": 32.5, "PBEsol": 33.2, "LDA": 30.5}], "agreement": {"margin": 0.3, "all methods": {"on_each_member's_sign": {"agree": 3, "disagree": 0}, "on_each_pair's_order": {"agree": 2, "disagree": 1}}, "r²SCAN against r²SCAN+rVV10": {"on_each_member's_sign": {"agree": 3, "disagree": 0}, "on_each_pair's_order": {"agree": 2, "disagree": 1}, "mean_difference": -0.267, "mean_absolute_difference_as_percent_of_the_mean_size": 7.4, "mean_absolute_difference_in_changes_between_members_as_percent_of_their_mean_size": 200.0}, "PBEsol against r²SCAN+rVV10": {"on_each_member's_sign": {"agree": 3, "disagree": 0}, "on_each_pair's_order": {"agree": 2, "disagree": 1}, "mean_difference": 0.367, "mean_absolute_difference_as_percent_of_the_mean_size": 10.8, "mean_absolute_difference_in_changes_between_members_as_percent_of_their_mean_size": 289.7}, "LDA against r²SCAN+rVV10": {"on_each_member's_sign": {"agree": 3, "disagree": 0}, "on_each_pair's_order": {"agree": 2, "disagree": 1}, "mean_difference": -1.93, "mean_absolute_difference_as_percent_of_the_mean_size": 6.0, "mean_absolute_difference_in_changes_between_members_as_percent_of_their_mean_size": 179.3}}}, {"quantity": "the monoclinic phase's static permittivity normal to the film, with its long axis (when stress-free) at about 55° to the film's normal, its twofold axis at about 55° to the film's normal and the normal within its obtuse angle", "methods_and_checks": ["DFT, for one domain at 0 K, from structures that the learned potential PET-MAD proposed. Each functional has its own relaxations. Against measurements, the static permittivity of stress-free cells in r²SCAN+rVV10 had errors of −31 to +145% (8 values) in HfO2 and its alloys and −11 to +27% (6 values) in ZrO2 and its alloys."], "members": [{"member": "Hf0.5Zr0.5O2", "r²SCAN+rVV10": 19.6, "r²SCAN": 19.7, "PBEsol": 20.4, "LDA": 19.5}, {"member": "HfO2", "r²SCAN+rVV10": 18.4, "r²SCAN": 18.6, "PBEsol": 19.3, "LDA": 18.5}, {"member": "ZrO2", "r²SCAN+rVV10": 21.0, "r²SCAN": 20.9, "PBEsol": 21.8, "LDA": 20.6}], "agreement": {"margin": 0.2, "all methods": {"on_each_member's_sign": {"agree": 3, "disagree": 0}, "on_each_pair's_order": {"agree": 3, "disagree": 0}}, "r²SCAN against r²SCAN+rVV10": {"on_each_member's_sign": {"agree": 3, "disagree": 0}, "on_each_pair's_order": {"agree": 3, "disagree": 0}, "mean_difference": 0.0667, "mean_absolute_difference_as_percent_of_the_mean_size": 0.7, "mean_absolute_difference_in_changes_between_members_as_percent_of_their_mean_size": 11.5}, "PBEsol against r²SCAN+rVV10": {"on_each_member's_sign": {"agree": 3, "disagree": 0}, "on_each_pair's_order": {"agree": 3, "disagree": 0}, "mean_difference": 0.833, "mean_absolute_difference_as_percent_of_the_mean_size": 4.2, "mean_absolute_difference_in_changes_between_members_as_percent_of_their_mean_size": 3.8}, "LDA against r²SCAN+rVV10": {"on_each_member's_sign": {"agree": 3, "disagree": 0}, "on_each_pair's_order": {"agree": 3, "disagree": 0}, "mean_difference": -0.133, "mean_absolute_difference_as_percent_of_the_mean_size": 1.0, "mean_absolute_difference_in_changes_between_members_as_percent_of_their_mean_size": 19.2}}}]}